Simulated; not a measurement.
{"formula": "Sr4AmTi5O15", "space_group": "C2/m", "property": "Bader charges", "method": {"name": "r²SCAN+U (U = 1.4 eV on Ti), with Bader's analysis of the density", "program": "our DFT code", "known_error": "In our tests on over 100 crystals, our DFT code's and VASP's mean charges of an element differed by 0.01 e in the median, and by about 0.3 e at most, in perchlorates, where our DFT code's match a calculation with all the electrons."}, "notes": ["A Bader charge is not an oxidation state: in a salt it's usually smaller, and in an alloy it also counts how the atoms share the space.", "Our own script averages the atoms' charges, and gives any maximum of the density on a bond between two like atoms of a non-metal or metalloid to those atoms.", "Electrons between the atoms, as in an electride, count as an atom's unless the density has a maximum there.", "The values leave out spin–orbit coupling.", "The remaining notes are on the crystal's structure and ground state.", "Nearly all the compounds of Am from which the hull is built are copies of like elements' compounds, so a missing competing phase is likelier than usual.", "A partly filled 5f shell has several states in r²SCAN, and a calculation can end in one that is up to 0.1 eV per atom above the lowest, with another gap and another ranking of the magnetic orders. In our tests against measurement, r²SCAN bound trivalent americium too weakly, by about 0.8 eV for each Am atom, and tetravalent by 0.4. So it can make americium divalent where it really isn't.", "The ground state's moments on americium are the spins alone, without the orbital moments that spin–orbit coupling brings. In trivalent americium, the usual kind, the orbital moment cancels the spin, so americium may really have no moment.", "r²SCAN puts the filled 5f levels of americium too high and the empty ones too low, which can close a gap, and then makes its magnetic order unreliable.", "r²SCAN+U can choose the wrong magnetic order, or give one to a crystal that really has none."], "caution": "The crystal's structure or ground state is in some doubt; see the notes after the results.", "structure": {"cell": {"a": 16.596, "b": 5.53, "c": 6.777, "beta": 105.79}, "sites": [["Sr", "4i", 0.2001, 0, 0.8], ["Sr", "4i", 0.3997, 0, 0.5997], ["Am", "2a", 0, 0, 0], ["Ti", "2c", 0, 0, 0.5], ["Ti", "4i", 0.2, 0, 0.3005], ["Ti", "4i", 0.3998, 0, 0.1], ["O", "2b", 0, 0.5, 0], ["O", "4f", 0.25, 0.25, 0.5], ["O", "4i", 0.0998, 0, 0.4], ["O", "4i", 0.2995, 0, 0.1979], ["O", "8j", 0.0495, 0.249, 0.7019], ["O", "8j", 0.1485, 0.2486, 0.1002]], "relaxed_in": "r²SCAN+U (U = 1.4 eV on Ti)", "starting_structure": "a guess, made by putting other elements into another crystal's structure, with its cell estimated from like compounds, by learned potentials and a fit to DFT's volumes"}, "values": {"mean_charges_e": {"Sr": 1.63, "Am": 1.82, "Ti": 2.36, "O": -1.34}, "mean_basin_volumes_Å3": {"Sr": 15.6, "Am": 18.2, "Ti": 6.6, "O": 12.4}}, "ground_state": {"method": "r²SCAN+U", "program": "our DFT code", "energy_above_hull_meV_per_atom": 3, "magnetic_order": "ferromagnetic", "kind_of_order_is_decided_in_this_method": false}, "notes_on_the_results": {"notes": ["The remaining notes are on the crystal's structure and ground state.", "The magnetic order is undecided, since the lowest states are too close to rank with confidence.", "The crystal comes out as a metal with its U, which suits insulators: a U favours moments, and an order of charges or orbitals that would open a gap can be missed.", "Spin–orbit coupling takes the ground state's density of states at the Fermi level from 0.17 to 0.25 per eV per atom."]}, "run_times": {"this_property": ["Our DFT code, r²SCAN+U single point with Bader charges (25 atoms, 324 k-points, spin-polarised): 1.9 min on 16 vCPUs (Intel Xeon)."]}}